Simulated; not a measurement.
{"formula": "SrAu2GaAl", "space_group": "P4/nmm", "property": "optical response and colour of a metal", "method": {"name": "r²SCAN", "program": "dft", "known_error": "In our tests on 21 metals, its reflectance near 633 nm missed the measured one by 4 percentage points in the median, but by 19 to 28 in copper, TiN and AuAl₂, and in an earlier test by 38 in VN."}, "notes": ["The spectrum is that of independent particles, without local fields or spin–orbit coupling. The free electrons' damping isn't calculated, but taken as 0.1 eV. The transitions between bands are smeared by 0.1 eV, and their lifetimes, which would smooth peaks and dips, are left out.", "A reflectance is a flat surface's at normal incidence, and the colour is that of its mirror reflection in daylight. They and ε are means over polarisations. The film is free-standing and has that mean ε, and the sunlight is AM1.5G. The sphere is far smaller than the wavelength, and a value for a range is a mean over photon energy.", "r²SCAN puts the filled d bands of Au too high, so any transitions from them begin too low, in a true metal by some tenths of an eV.", "The lowest plasmon is taken as the first energy at which ε₁ rises through zero with an ε₂ under 2, or under 5 if that zero is sharp. The strongest peak of energy loss can lie far higher. Over 8 eV ε₁ often grazes zero, so the plasmon can be many eV wide, and another zero could have counted. Its energy hasn't been tested against measurement."], "caution": "The crystal's structure or ground state is in some doubt; see the notes after the results.", "structure": {"origin_choice": 2, "cell": {"a": 4.51, "c": 10.482}, "sites": [["Sr", "2c", 0.25, 0.25, 0.2541], ["Au", "2a", 0.75, 0.25, 0], ["Au", "2c", 0.25, 0.25, 0.6338], ["Ga", "2b", 0.75, 0.25, 0.5], ["Al", "2c", 0.25, 0.25, 0.8779]], "relaxed_in": "r²SCAN", "starting_structure": "a calculated one from the Open Quantum Materials Database"}, "values": {"unscreened_plasma_energy_of_free_electrons_eV": 5.17, "least_unscreened_plasma_energy_over_polarisations_eV": 3.25, "polarisation_of_plasmon_and_onset": "across c", "lowest_plasmon_eV": 8.63, "interband_onset_eV": null, "reflectance_percent": {"450 nm": 69, "550 nm": 74, "633 nm": 76, "650 nm": 75}, "permittivity_at_633_nm": {"ε1": -18, "ε2": 16}, "interband_ε2": {"0.5 eV": 84, "0.75 eV": 62, "1 eV": 45, "1.25 eV": 33, "1.5 eV": 26, "2 eV": 14, "3 eV": 4.7, "5 eV": 6.1}, "plasmonic_quality_−ε1/ε2_at_633_nm": 1.1, "colour_CIELAB": {"L*": 89, "a*": 0, "b*": 4, "C*": 4}, "sunlight_absorbed_by_an_opaque_piece_percent": 27, "daylight_through_a_10_nm_film_percent": 30, "width_of_hyperbolic_range_eV": 0.0, "absorption_of_a_small_sphere_in_water_um2_per_um3": {"400 to 700 nm": 24, "700 to 1350 nm": 3.6}, "mean_interband_ε2_from_800_to_2500_nm": 48}, "ground_state": {"method": "r²SCAN", "program": "dft", "energy_above_hull_meV_per_atom": 14, "magnetic_order": "none"}, "notes_on_the_results": {"notes": ["The free electrons' plasma energy is 5.17 eV (5.9 across c and 3.3 along c). The plasmon is given for light polarised across c, where the crystal conducts best. That polarisation's ε₁ first rises through zero at 4.53 eV, but with an ε₂ of 3.6 that is too damped to count as a plasmon. With such a loss a zero counts only if its width is under a fifth of its energy, and this one's width is 1.77 eV. The lowest zero that is sharp, or has little loss, is the plasmon at 8.63 eV. By axis, the lowest plasmons are: none under 8 eV (a zero at 4.53 eV is too damped) across c and 3.51 eV (a zero at 0.31 eV is too damped) along c.", "Up to 8 eV, the mean ε₂ of the transitions between bands has a local peak of 6.3 at 5.1 eV. For light polarised across c, the ε₂ of the transitions between bands is already over 1 at 0.3 eV, the lowest energy that is looked at, so no onset is given. A clear window, in which it stays under 1 just above the plasmon, is looked for only where the plasmon lies under 5 eV.", "At 633 nm, depending on the polarisation, it reflects 77% across c and 73% along c, a contrast of 4 points.", "Between 0.5 and 5 eV, a small sphere of it in water absorbs with its most prominent peak at 3.70 eV, where its cross-section for each volume is 80 μm² per μm³ and ε is −3.0 + 3.7i for the polarisation that absorbs most. The sphere's plasmon needs ε₁ near −3.5 and a small ε₂.", "From 3.52 eV to 4.52 eV, ε₁ is negative for one polarisation and positive for another, and that is the widest of several such stretches. But to count as hyperbolic it has to be larger in size than ε₂ in both, and no such range is 0.05 eV wide. Within that stretch it comes nearest at 3.71 eV, where ε is −3.0 + 3.6i across c and 2.7 + 3.3i along c.", "The remaining notes are on the crystal's structure and ground state.", "Another structure of this formula, one from OQMD in space group P4/nmm too but with its atoms arranged differently, lies 11 meV per atom below the crystal."]}, "run_times": {"this_property": ["r²SCAN single point with independent-particle optics (10 atoms, 294 k-points, 147-point k-mesh for the optics, 139 bands, k·p interpolation between the k-points): 72 s on 4 vCPUs (AMD EPYC)."]}}